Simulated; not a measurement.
{"formula": "Na2(H2SeO3)(SeO4)·H2O", "space_group": "Cmc2_1", "property": "band gap", "method": {"name": "HSE06, without phonons or spin–orbit coupling, but for the values that name the coupling", "program": "dft"}, "notes": ["HSE06's band edges were sought on its k-mesh, at points where the ground state's bands lie at or near their edges, and where its own levels pointed to a narrower gap. So a place that symmetry doesn't fix is usually taken from those bands, and is only rough.", "Coordinates of k are in the reciprocal axes of the conventional cell."], "structure": {"cell": {"a": 6.868, "b": 11.12, "c": 9.557}, "sites": [["Na", "8b", 0.2377, 0.1708, 0], ["H", "4a", 0, 0.1733, 0.244], ["H", "4a", 0, 0.3087, 0.2228], ["H", "8b", 0.2309, 0.4173, 0.9797], ["Se", "4a", 0, 0.093, 0.6761], ["Se", "4a", 0, 0.44, 0.805], ["O", "4a", 0, 0.0987, 0.8466], ["O", "4a", 0, 0.2282, 0.6066], ["O", "4a", 0, 0.2333, 0.1709], ["O", "4a", 0, 0.4244, 0.3762], ["O", "8b", 0.1966, 0.0198, 0.6213], ["O", "8b", 0.1942, 0.3691, 0.894]], "relaxed_in": "r²SCAN", "starting_structure": "a calculated one from the Materials Project"}, "values": {"band_gap_eV": 6.32, "gap_type": "indirect", "valence_top_at": "near k = (0.67, 0, 0)", "conduction_bottom_at": "zone-boundary point k = (0.5, 0.5, 0)", "least_direct_gap_eV": 6.36, "least_direct_gap_at": "zone-boundary point k = (0.5, 0.5, 0)", "band_gap_with_spin_orbit_eV": 6.31}, "ground_state": {"method": "r²SCAN", "program": "dft", "energy_above_hull_meV_per_atom": 0, "band_gap_eV": 5.13, "magnetic_order": "none"}, "notes_on_the_results": {"notes": ["The gap with spin–orbit coupling is HSE06's, less the 0.01 eV that the coupling takes from the gap in r²SCAN on this structure."], "on_the_method": {"known_error": "In our tests on 19 crystals other than halides to which it gave over 6 eV, HSE06 missed the measured gap, mostly an edge of absorption, by 0.65 eV on average, and was usually too narrow."}}, "run_times": {"this_property": ["HSE06 single point with band energies (32 atoms, 18 k-points, bands at 3 k-points): 83 s on 16 vCPUs (AMD EPYC).", "r²SCAN+SOC single point with band energies (32 atoms, 24 k-points, with a search for the band edges): 18 min on 16 vCPUs (Intel Xeon).", "Together these used 5.2 vCPU-hours.", "Of these, the runs added for a study of the band edges with spin–orbit coupling used 4.9 vCPU-hours."]}}